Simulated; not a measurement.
{"formula": "W3MoTe6Se2", "space_group": "P-6m2", "property": "spin–orbit splittings at the band edges", "method": {"name": "r²SCAN with spin–orbit coupling", "program": "The DFT code for the states' shares on the atoms", "known_error": "In our tests on 11 semiconductors with no atom heavier than tellurium, r²SCAN's split-off energies were typically 5% under the measured ones (in Carrier and Wei, arXiv:cond-mat/0403409), while its gaps are usually too narrow, and its spin splittings have had only one test against measurement (Sakano et al., arXiv:1205.3005)."}, "notes": ["The bands, and so the gap, were made self-consistent with spin–orbit coupling, with no atom moved.", "The remaining notes are on the crystal's structure and ground state.", "The ground state's two gaps alone don't show whether spin–orbit coupling has inverted the bands.", "With spin–orbit coupling a gap in r²SCAN+rVV10 is usually too narrow, unless the bands are inverted, so it needn't be nearer the real one than the gap without."], "caution": "Some of these results are doubtful; see the notes after them.", "values": {"r²SCAN_gap_without_the_coupling_eV": 0.38, "r²SCAN_gap_with_the_coupling_eV": 0.13, "valence_top_at": "K", "conduction_bottom_at": "K", "valence_spin_splitting_meV": 510, "conduction_spin_splitting_meV": 17}, "structure": {"cell": {"a": 3.474, "c": 27.927}, "sites": [["W", "1a", 0, 0, 0], ["W", "2h", "1/3", "2/3", 0.2433], ["Mo", "1b", 0, 0, 0.5], ["Te", "2g", 0, 0, 0.178], ["Te", "2g", 0, 0, 0.3087], ["Te", "2h", "1/3", "2/3", 0.4348], ["Se", "2h", "1/3", "2/3", 0.0576]], "relaxed_in": "r²SCAN+rVV10", "starting_structure": "a calculated one from the Alexandria database"}, "ground_state": {"method": "r²SCAN+rVV10", "program": "dft", "energy_above_hull_meV_per_atom": 41, "magnetic_order": "none"}, "notes_on_the_results": {"notes": ["In so narrow a gap the coupling may have inverted the bands, which this calculation doesn't check.", "Without the coupling, the valence edge at K has three levels within 231 meV. With it, the second pair of levels there lies 284 meV lower than the first, and the third 513 meV lower. The closest fit to one threefold level has a split-off energy of 410 meV, with the reverse of the coupling's sign in p orbitals. That doesn't count as a value, since the coupling may have carried them past the other edge.", "Without the coupling, the conduction edge isn't a threefold level that lies clear of the other bands, so it gets no split-off energy.", "Spins at the valence edge: the band's two branches lie 510 meV apart, with their spins along [0 0 1]. The second branch is taken as the nearest level with an opposed spin that has over half in common with the edge (here 83%). That is the sum, over the atoms, of the smaller of the two states' shares on each, from a further run that projected them on atomic orbitals. A nearer level with an opposed spin lies 284 meV lower than the edge, but has only 18% in common with it by their shares on the atoms, and so is taken as another band's. The splitting includes any repulsion from that band. The edge is a valley away from the k-points at which time reversal makes them meet, so it has no linear coefficient.", "Spins at the conduction edge: the band's two branches lie 17 meV apart, with their spins along [0 0 1]. The edge is a valley away from the k-points at which time reversal makes them meet, so it has no linear coefficient.", "The remaining notes are on the crystal's structure and ground state.", "In r²SCAN+rVV10, a gap as narrow as this crystal's is often half the real one, or less."]}, "run_times": {"this_property": ["r²SCAN single point, 2 runs (12 atoms): 11 s (49 k-points) and 29 s (242 k-points) on 4 vCPUs (AMD EPYC).", "r²SCAN single point with band energies (12 atoms, 162 k-points, bands at 62 k-points): 15 s on 16 vCPUs (AMD EPYC).", "r²SCAN single point with band energies (12 atoms, 162 k-points, bands at 4 k-points): 20 s on 4 vCPUs (AMD EPYC).", "r²SCAN+SOC single point with band energies (12 atoms, 64 k-points, with a search for the band edges over many further k-points): 47 s on 16 vCPUs (AMD EPYC).", "r²SCAN+SOC single point with band energies (12 atoms, 64 k-points, bands at 3 k-points): 3.4 min on 4 vCPUs (Intel Xeon).", "Together these used 34 vCPU-minutes."]}}